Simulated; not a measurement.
{"series": "CCHCCO*, on the clean faces of conductors", "what_changes": "the face", "about": "These values are gathered from the members' own records, and the series may have further members that aren't given here. A pair of members is compared in the methods that have both. The methods disagree on it if two put it in opposite orders, each by more than any stated margin, and it's otherwise too close to tell if one is within that margin. Signs are counted likewise. A percentage is null where the mean size is within the margin. Agreement between methods doesn't show that they're right.", "quantities": [{"quantity": "the energy of 4 CH4(g) + H2O(g) → CCHCCO* + 8.5 H2(g), in eV", "methods_and_checks": ["Plane-wave PAW DFT. rev-vdW-DF2 made the structures and vibrations, from starts that learned potentials proposed, and r²SCAN+rVV10, optB88-vdW and RPBE are single points on those structures. optB88-vdW is close kin to rev-vdW-DF2, so their agreement shows little, and RPBE has no dispersion, so it binds large fragments too weakly. A star marks what is adsorbed. Each fragment is alone in its cell on a clean face, where a film that grows is crowded and rough. Energies are electronic, with no zero-point energy unless they say so. Against 9 binding energies of H, O and small molecules on Ru, Rh and Ir, derived from measurements, the mean absolute error was 0.33 eV (29% of the mean size) in rev-vdW-DF2, 0.49 (43%) in r²SCAN+rVV10, 0.33 (29%) in optB88-vdW and 0.29 (25%) in RPBE. In rev-vdW-DF2, all of them were too strong. RPBE's error is mostly that of NH₃ and two alkanes, which it binds too weakly or not at all. In rev-vdW-DF2, 7 differences between them of over 0.2 eV (0.61 on average) were 25% off, and 100% had the right sign. So rev-vdW-DF2 missed our pass mark (0.2 eV and 25%, with differences under 50% off and 85% right in sign). Trends between faces are barely tested. No measured case had a halogen, a precursor or a large ligand, or was on Mo or a compound."], "members": [{"member": "Ru(10-11)", "rev-vdW-DF2": 4.15, "r²SCAN+rVV10": 4.7, "optB88-vdW": 4.26, "RPBE": 5.62}, {"member": "Ru(10-15)", "rev-vdW-DF2": 4.36, "r²SCAN+rVV10": 4.87, "optB88-vdW": 4.49, "RPBE": 6.03}], "agreement": {"margin": 0.05, "all methods but RPBE": {"on_each_member's_sign": {"agree": 2, "disagree": 0}, "on_each_pair's_order": {"agree": 1, "disagree": 0}}, "all methods": {"on_each_member's_sign": {"agree": 2, "disagree": 0}, "on_each_pair's_order": {"agree": 1, "disagree": 0}}, "r²SCAN+rVV10 against rev-vdW-DF2": {"on_each_member's_sign": {"agree": 2, "disagree": 0}, "on_each_pair's_order": {"agree": 1, "disagree": 0}, "mean_difference": 0.53, "mean_absolute_difference_as_percent_of_the_mean_size": 12.5, "mean_absolute_difference_in_changes_between_members_as_percent_of_their_mean_size": 19.0}, "optB88-vdW against rev-vdW-DF2": {"on_each_member's_sign": {"agree": 2, "disagree": 0}, "on_each_pair's_order": {"agree": 1, "disagree": 0}, "mean_difference": 0.12, "mean_absolute_difference_as_percent_of_the_mean_size": 2.8, "mean_absolute_difference_in_changes_between_members_as_percent_of_their_mean_size": 9.5}, "RPBE against rev-vdW-DF2": {"on_each_member's_sign": {"agree": 2, "disagree": 0}, "on_each_pair's_order": {"agree": 1, "disagree": 0}, "mean_difference": 1.57, "mean_absolute_difference_as_percent_of_the_mean_size": 36.9, "mean_absolute_difference_in_changes_between_members_as_percent_of_their_mean_size": 95.2}}}]}